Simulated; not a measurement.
{"formula": "Ti4Pt2In5", "space_group": "P2/m", "property": "magnetic ground state among collinear orders", "method": {"name": "r²SCAN", "program": "dft", "known_error": "On metals with no moment on V to Ni or in an f shell in our tests, it told rightly whether a magnet has a net moment or is an antiferromagnet in 4 of 7, gave moments to 7 of 18 that have no magnetic order, and made weak magnets' moments several times too large. Its competing phases and elements may have used any of our builds. Put on one zero, their energies agreed within 0.13 meV per atom in nine of ten, but about one magnetic run in fifty ended in another state."}, "notes": ["The moments are spins alone, and a site's is that within a sphere whose radius is about 0.4 of its atom's shortest bond.", "A label such as Ti1 counts that element's sites, in the structure's order.", "The values with spin–orbit coupling rest on a further run, with no atom moved and the spins started along c. All the others leave it out.", "r²SCAN can give a metal moments that are too large, or that the real one lacks, and can choose the wrong order."], "caution": "Some of these results are doubtful; see the notes after them.", "values": {"magnetic_order": "antiferromagnetic", "kind_of_order_is_decided_in_this_method": true, "net_moment_μB_per_formula_unit": 0.0, "site_moments_μB": {"Ti1": [0.6, -0.6], "Ti2": [0.54, -0.54]}, "with_spin_orbit": {"sizes_of_spin_moments_μB": {"Ti": 0.57}}, "without_it_on_the_same_k_points": {"sizes_of_spin_moments_μB": {"Ti": 0.57}}, "list_of_orders": [{"order": "the ground state's order (spins opposed in all of the Ti1–Ti1 pairs at 3.57 Å, none of the Ti1–Ti2 pairs at 3.95 Å, all of the Ti2–Ti2 pairs at 4.02 Å and all of the Ti1–Ti1 pairs at 4.31 Å)", "energy_meV_per_magnetic_atom": -15.6}, {"order": "spins opposed in none of the Ti1–Ti1 pairs at 3.57 Å, none of the Ti1–Ti2 pairs at 3.95 Å, all of the Ti2–Ti2 pairs at 4.02 Å and all of the Ti1–Ti1 pairs at 4.31 Å", "energy_meV_per_magnetic_atom": -13.4}, {"order": "spins opposed in all of the Ti1–Ti1 pairs at 3.57 Å, none of the Ti1–Ti2 pairs at 3.95 Å, all of the Ti2–Ti2 pairs at 4.02 Å and none of the Ti1–Ti1 pairs at 4.31 Å", "energy_meV_per_magnetic_atom": -13.1}, {"order": "parallel spins (0.4 μB on Ti)", "energy_meV_per_magnetic_atom": 0}]}, "structure": {"cell": {"a": 7.429, "b": 3.06, "c": 9.273, "beta": 94.44}, "sites": [["Ti", "2m", 0.2818, 0, 0.5675], ["Ti", "2m", 0.3055, 0, 0.139], ["Pt", "2n", 0.4202, 0.5, 0.362], ["In", "1b", 0, 0.5, 0], ["In", "2n", 0.0352, 0.5, 0.3307], ["In", "2n", 0.3452, 0.5, 0.8613]], "relaxed_in": "r²SCAN", "starting_structure": "a calculated one from the Alexandria database"}, "ground_state": {"method": "r²SCAN", "program": "dft", "energy_above_hull_meV_per_atom": 33}, "notes_on_the_results": {"notes": ["By their coarse meshes of k-points, the list's energies can be several meV off.", "Spins are parallel out to 3.06 Å, and opposed in all of the Ti1–Ti1 pairs at 3.57 Å and in none of the Ti1–Ti2 pairs at 3.94 Å. The spins form alternating (1 1 −1) layers, 1.2 to 1.5 Å apart.", "This is the lowest state found from 35 collinear starts. The list's distances and energies, per Ti, are from rougher runs with fewer k-points, on the structure relaxed from parallel spins. With the two compared states relaxed and with the full k-points, this state lies 16.6 meV per Ti below parallel spins. The list leaves out further states, from −11.8 up."]}}